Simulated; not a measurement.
{"title": "A matched pair for the selective deposition of HfO₂: HfCp(NMe₂)₃, with no inhibitor, on Cu(111) and on bare HfO₂", "precursor": "HfCp(NMe₂)₃ [(cyclopentadienyl)tris(dimethylamido)hafnium]", "series": ["Selective deposition: each precursor, with no inhibitor, on two surfaces. The first is bare Cu(111), and the second is bare amorphous HfO₂", "Selective deposition: HfCp(NMe₂)₃ [(cyclopentadienyl)tris(dimethylamido)hafnium], with no inhibitor, on two surfaces. The first is bare Cu(111), and the second is each member in turn"], "method": "Plane-wave PAW DFT, on periodic slabs. Learned potentials quenched any glass and proposed the poses and paths, and r²SCAN+rVV10 refined the lowest, so it gives the structures, bond lengths and charges. The other functionals' energies are single points on those structures, with hybrids only where the slab has a gap. A lower pose or path may exist, and only a few sorts of first reaction were searched.", "known_errors": "Such calculations failed our test of whether they predict a measured selectivity. A kinetic rule, which we fixed beforehand, turned their energies into a call of growth on one surface, on the other, or with no selectivity. It was right for 22 of 50 published cases (44%), where always saying “no selectivity” is right for 25. Of the 25 selective cases it got 6 and had 3 backwards, and it called 9 of the other 25 selective. Where all the functionals agreed it was right for 19 of 38. On 24 further cases it got 11, as does that same guess. This tests the slabs, the energies and that rule together, and says nothing of any one energy's accuracy. The simpler comparisons of rates that are given here weren't tested themselves, and neither they nor the methods' agreement should be read as a forecast of whether or where a film grows. Each surface is one small, ideal patch, which is taken to stay as it is. A rate is that of the most reactive site that was found, however scarce, so a face with few such sites can seem as reactive as one with many. Steps, grain boundaries, dirt, later reactions, the precursor's decomposition in the gas and the growth of nuclei are left out, so a ratio of first steps' rates isn't a film's selectivity. This method's transition states missed our check against measurements: r²SCAN+rVV10 put 18 of 19, mostly of small molecules on silicon and metals, lower against the gas than experiments do, and was off by 0.38 eV on average (76% of their mean size, or 3.7 decades in a rate at 250 °C), and rev-vdW-DF2 by 0.30 eV (59%). A second check judged r²SCAN+rVV10's mean errors by pass marks that we fixed beforehand. Its measurements are mostly of small molecules, and its desorptions mostly of weakly bound ones, near 200 K. The 55 free-energy barriers to desorption from metals were 22% off, mostly too high, which passes, but is no better than guessing one value for all (rev-vdW-DF2 was 30% off, mostly too low, and misses). Without Au and Ag r²SCAN+rVV10's error is 32%, which would miss. The 31 on bare oxides and graphite were 18% off, which passes (rev-vdW-DF2 was 29% off, and misses). The 20 prefactors of desorption were 1.5 decades off, mostly too high, which only just passes, but is no better than guessing one value for all. The 16 free-energy barriers to a first reaction on metals were 26% off, mostly too low, which misses (rev-vdW-DF2 was 26% off, mostly too low, and misses). The 14 free-energy barriers to a layer's decomposition on metals were 51% off, mostly too high, which misses, and is no better than guessing one value for all (rev-vdW-DF2 was 50% off, and misses). The worst was four times too high, in a perfect layer that left its fragments no free site, and 3 more layers gave no value. The 10 chances that a precursor reacts at a collision were 4.2 decades off, too high in 8, which misses, and is no better than guessing one value for all (rev-vdW-DF2 was 4.0 decades off, too high in 8, and misses). About half of those references are our estimates from the dose that saturates a face, whereas the calculation is for its best site. The 12 chances that H₂ or CH₄ reacts at a collision with a metal were 1.6 decades off, too high in 12, which passes (rev-vdW-DF2 was 1.0 decades off, too high in 10, and passes). The 43 full layers' densities were 27% off, which misses. On metals the outcome was right for 42 of 43 molecules that react on heating, and 18 of 27 that leave whole, which misses. Another 5 of its slowest cases hadn't ended. No rate was checked for a precursor of Mo, Ru or Hf, on a native oxide, or for any precursor on a layer.", "definitions": "Energies are electronic ones, in eV, with no zero-point term. A binding energy, a top and a reaction energy count from the surface and the molecule apart, and are negative where they lie lower. A reaction's top is its highest saddle, or what stands in for one, and its products may lie higher still. Its barrier is that top above the whole molecule's bound state, as it's given. No barrier was searched between that state and the gas or a path's start, so the desorption barrier is taken as the binding's size. A reaction's values are those of the site where its path was followed, and its product may lie lower at another. A table of the fastest reaction's rates takes each method's own fastest at each temperature. A star marks what is bound to the surface, and ·H a molecule or ligand that has taken up a hydrogen.", "rates": {"about": "Rates are by transition-state theory, from each named method's energies on r²SCAN+rVV10's structures, with a value for each temperature. The spread is the range of the methods' logarithms. rev-vdW-DF2 and optB88-vdW are close kin, so their agreement shows little. Gases are ideal, with their translation, rigid rotation, symmetry number and spin. Calculated vibrations are r²SCAN+rVV10's harmonic ones, of the whole molecule and of the surface's light atoms that it engages. A small imaginary one counts as real, and any under 50 cm⁻¹ is raised to that. Estimated vibrations come from a rule of ours, which turns a gas's rigid motions into soft vibrations and is fitted to calculated ones, so their prefactors are only typical ones. On 919 calculated states, most of them outside that fit, it misses the free energy's thermal part by 12% on average (about 13-fold in a rate at 280 °C), and by far more with bulky ligands, so it's shifted to match a like calculated state where there is one. Every site is taken to cover 0.2 nm², to match the calculated one, to ignore its neighbours and to trap each molecule that strikes it while it's empty. Desorption follows from that by detailed balance. “At once” marks a constant over kT/h, about 10¹³ s⁻¹, where this theory fails and no spread is given. A reaction's rate is how fast an unreacted site is converted for good, if that were its only reaction. A product can fall back until its by-product leaves, or until a further step uses it up, which is assumed to take a second. Only the time that a site spends unreacted is counted, so a rate can exceed that step's. An H atom that splits off an arriving molecule on a metal is assumed not to return. The rate includes the wait for a molecule, so it can't exceed the collisions, and methods that all reach that limit may still differ on the barrier. Tunnelling, other conformers and a weakly bound molecule's free gliding are left out, so the spread isn't the whole error. These are single steps on an ideal face, and not rates of growth.", "celsius": [150, 250, 350], "pressures_Pa": {"precursor": 10}}, "surfaces": {"Cu(111)": {"is": "bare Cu(111)", "work_function_eV": {"r²SCAN+rVV10": 4.93}}, "bare HfO₂": {"is": "bare amorphous HfO₂", "note": "This is one patch of 1.2 nm² of one glass, whose sites differ from each other and from other patches'.", "slab's_band_edges_from_the_vacuum_eV": {"r²SCAN+rVV10": {"highest_filled": -7.09, "lowest_empty": -2.8}, "HSE06-D3(BJ)": {"highest_filled": -7.79, "lowest_empty": -2.43}}}}, "precursor_on_the_clean_surfaces": {"Cu(111)": {"cell": "0.88 nm², 64 atoms before the gas, 4×4 k-points and 510 eV", "doubts": ["Some of these results are doubtful; see the notes after them."], "whole_molecule": {"held_by": "3 bonds between its N and the face's Cu and 3 bonds between its Hf and the face's Cu", "shortest_distances_Å": {"its N to the face's Cu": 2.24, "its Hf to the face's Cu": 3.09}, "its_most_stretched_bond": "Hf–N, by 4%", "bader_charge_of_the_bound_molecule_e": 0.0, "binding_energy_eV": {"r²SCAN+rVV10": -1.37, "rev-vdW-DF2": -0.8, "optB88-vdW": -1.01, "spread": "0.57 eV (42%)"}, "vibrations": "calculated", "desorption": {"log10_prefactor_per_second_at_250_C": 21.4, "log10_rate_constant_per_second": {"r²SCAN+rVV10": [5.9, 8.9, 10.8], "rev-vdW-DF2": [12.6, "at once", "at once"], "optB88-vdW": [10.1, 12.3, "at once"], "spread": [6.7, null, null]}}}, "fastest_reaction_by_r²SCAN+rVV10_at_250_C": {"equation": "HfCp(NMe₂)₃ → C₁₁H₂₂HfN₃* + H*, by C–H scission", "doubts": ["Some of these results are doubtful; see the notes after them."], "sort": "scission of one of its C–H bonds", "lengths_at_its_top_Å": {"C–H, parting": 1.83}, "bader_charge_of_the_gas's_atoms_at_its_end_e": 0.03, "barrier_eV": {"r²SCAN+rVV10": 0.72, "rev-vdW-DF2": 0.46, "optB88-vdW": 0.47, "spread": "0.26 eV (36%)"}, "reaction_energy_eV": {"r²SCAN+rVV10": -0.87, "rev-vdW-DF2": -0.5, "optB88-vdW": -0.7, "spread": "0.37 eV (43%)"}, "vibrations": "calculated", "log10_prefactor_per_second_at_250_C": 15.0, "notes_on_the_results": {"doubts": ["By r²SCAN+rVV10 at 250 °C its H could return within a second, so its rate holds only if that H is carried off."]}}, "log10_rate_of_the_fastest_reaction_per_site_per_second": {"r²SCAN+rVV10": [4.1, 3.9, 3.3], "rev-vdW-DF2": [2.5, 1.6, 0.9], "optB88-vdW": [4.0, 3.3, 2.5], "spread": [1.6, 2.3, 2.4]}, "other_reactions": [{"equation": "HfCp(NMe₂)₃ → Hf(C₅H₅)(NMe₂)₂* + NMe₂*", "doubts": ["Some of these results are doubtful; see the notes after them."], "r²SCAN+rVV10": {"reaction_energy_eV": -1.3}, "notes_on_the_results": {"doubts": ["At 250 °C its product mostly falls back.", "On its path the molecule comes near its periodic image, so the values include that contact."]}}, {"equation": "HfCp(NMe₂)₃ → Hf(NMe₂)₃* + C₅H₅*", "doubts": ["Some of these results are doubtful; see the notes after them."], "r²SCAN+rVV10": {"reaction_energy_eV": -1.75}, "notes_on_the_results": {"doubts": ["Another proposed path, which might be lower, came to nothing in DFT.", "On its path the molecule comes near its periodic image, so the values include that contact.", "Its reaction energy is that of a lower form of the product, to which no way was calculated."]}}], "notes_on_the_results": {"doubts": ["The bound molecule comes within 2.3 Å of its periodic image, so its energy includes that contact."]}}, "bare HfO₂": {"cell": "1.19 nm², 93 atoms before the gas, 1×1 k-points and 540 eV", "doubts": ["Some of these results are doubtful; see the notes after them."], "whole_molecule": {"held_by": "2 bonds between its N and the face's Hf, 2 bonds between its Hf and the face's O and 1 bond between its C and the face's Hf", "shortest_distances_Å": {"its N to the face's Hf": 2.19, "its Hf to the face's O": 2.18, "its C to the face's Hf": 2.7}, "its_most_stretched_bond": "Hf–N, by 14%", "bader_charge_of_the_bound_molecule_e": 0.17, "binding_energy_eV": {"r²SCAN+rVV10": -3.19, "rev-vdW-DF2": -2.55, "optB88-vdW": -2.93, "HSE06-D3(BJ)": -3.39, "ωB97M-V": -3.46, "spread": "0.91 eV (29%)"}, "vibrations": "calculated", "desorption": {"log10_prefactor_per_second_at_250_C": 23.8, "log10_rate_constant_per_second": {"r²SCAN+rVV10": [-11.9, -5.1, -0.4], "rev-vdW-DF2": [-4.3, 1.1, 4.7], "optB88-vdW": [-8.9, -2.6, 1.6], "HSE06-D3(BJ)": [-14.3, -7.0, -2.1], "ωB97M-V": [-15.2, -7.7, -2.7], "spread": [10.9, 8.8, 7.4]}}}, "fastest_reaction_by_r²SCAN+rVV10_at_250_C": {"equation": "HfCp(NMe₂)₃ → Hf(C₅H₅)(NMe₂)₂* + NMe₂*", "doubts": ["Some of these results are doubtful; see the notes after them."], "sort": "scission of its Hf–NMe₂ bond", "lengths_at_its_top_Å": {"Hf–N, parting": 3.22, "Hf–O, forming": 2.01, "N–Hf, forming": 2.13}, "bader_charge_of_the_gas's_atoms_at_its_end_e": 0.12, "barrier_eV": {"r²SCAN+rVV10": 0.34, "rev-vdW-DF2": 0.26, "optB88-vdW": 0.24, "HSE06-D3(BJ)": 0.35, "ωB97M-V": 0.24, "spread": "0.11 eV (32%)"}, "reaction_energy_eV": {"r²SCAN+rVV10": -4.14, "rev-vdW-DF2": -3.53, "optB88-vdW": -3.95, "HSE06-D3(BJ)": -4.39, "ωB97M-V": -4.51, "spread": "0.98 eV (24%)"}, "vibrations": "calculated", "log10_prefactor_per_second_at_250_C": 13.6, "notes_on_the_results": {"doubts": ["Its reaction energy is that of a lower form of the product, to which no way was calculated."]}}, "log10_rate_of_the_fastest_reaction_per_site_per_second": {"r²SCAN+rVV10": [4.1, 4.1, 4.0], "rev-vdW-DF2": [4.1, 4.1, 4.0], "optB88-vdW": [4.1, 4.1, 4.0], "HSE06-D3(BJ)": [4.1, 4.1, 4.0], "ωB97M-V": [4.1, 4.1, 4.0], "spread": [0.0, 0.0, 0.0]}, "notes_on_the_results": {"doubts": ["The bound molecule comes within 2.9 Å of its periodic image, so its energy includes that contact."]}}}, "comparison": {"about": "These are calculated steps on ideal slabs, and no forecast of whether or where a film grows, even where the methods agree. A rule that we built on such steps called 22 of 50 published cases of selective deposition rightly (44%), where always saying “no selectivity” gets 25. What follows comes from the same states as the rates above. The precursor's uptake is how often an empty site gains it for at least a second. Where the bound molecule stays that long, every collision is assumed to count, less any that a calculated saddle before that state turns back. Otherwise it's the collisions times the chance of its likeliest reaction that leaves its central atom there. It has a range where a product can fall back or carry that atom off, or where the whole molecule, if it ignored its neighbours, would fill most sites but leaves within a second, as the further step that uses that state up takes a second or no time. Where r²SCAN+rVV10 has a by-product leave within that second, its calculated exit is the further step, and gives no range.", "log10_of_the_precursor's_uptake_on_Cu(111)_over_that_on_bare HfO₂": {"r²SCAN+rVV10": [0.0, -0.1, -0.8], "rev-vdW-DF2": [-1.6, -2.5, -3.1], "optB88-vdW": [-0.1, -0.8, -1.6], "spread": [1.6, 2.4, 2.3]}, "at_250_C": "By r²SCAN+rVV10, on Cu(111) the precursor is taken up by reacting (HfCp(NMe₂)₃ → C₁₁H₂₂HfN₃* + H*, by C–H scission), at about 10^4 s⁻¹. On Cu(111) that holds only if the H that it loses doesn't return, which is unlikely unless it reacts further, as the step is uphill in free energy even with that H gone as H₂. On bare HfO₂ the precursor binds by 3.2 eV and stays, and is assumed to be taken up at every collision, which is an upper limit, as any barrier on its way in is left out. Its calculated uptake is within tenfold on the two by r²SCAN+rVV10 and optB88-vdW, but at least tenfold faster on bare HfO₂ by rev-vdW-DF2. It's over 1 s⁻¹ on both by all 3 methods."}, "run_times": {"about": "Measured hours of all the calculations that this pair draws on, most of which other records share. A card is a GPU.", "programs": ["dft", "dft", "PET-MAD-S 1.6.0", "dft-python", "simple-dftd3 1.7"], "r²SCAN+rVV10": {"core_hours": 1023.53}, "rev-vdW-DF2": {"core_hours": 47.37}, "optB88-vdW": {"core_hours": 43.95}, "HSE06-D3(BJ)": {"core_hours": 22.55}, "ωB97M-V": {"core_hours": 120.41, "card_hours": 0.01}, "searches, and other runs": {"core_hours": 208.86, "card_hours": 0.06}}}